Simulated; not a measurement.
{"formula": "EuBiO2F", "space_group": "P2_1/m", "property": "relaxed structure and formation energy", "method": {"name": "r²SCAN", "program": "dft", "known_error": "On oxides and halides in our tests, it missed measured formation enthalpies by 0.07 eV per atom and volumes by 1% on average. Its competing phases and elements may have used any of our builds. Put on one zero, their energies agreed within 0.13 meV per atom in nine of ten, but about one magnetic run in fifty ended in another state."}, "notes": ["The hull is built from a list of measured and predicted phases of these elements, in the same method. Most of those were relaxed by a learned potential and then loosely by DFT, which in a few left the potential's cell as it was.", "Without spin–orbit coupling, which lowers free atoms of Tl, Pb, Bi and Po, the cohesive energy is too high.", "The states at the Fermi level are averaged over about 0.1 eV.", "A label such as O1 counts that element's sites, in the structure's order.", "Our list of phases has no other structure of this formula, so none was compared.", "r²SCAN puts Eu's filled 4f levels too high, which narrows the gap of a compound of divalent Eu or closes it, and its volume can be 5% too small.", "Without a U, r²SCAN can turn an insulating oxide or halide with moments into a metal.", "r²SCAN can choose the wrong magnetic order in a metal."], "caution": "Some of these results are doubtful; see the notes after them.", "structure": {"cell": {"a": 6.603, "b": 3.95, "c": 8.384, "beta": 122.05}, "sites": [["Eu", "2e", 0.2109, 0.25, 0.4603], ["Bi", "2e", 0.204, 0.25, 0.9525], ["O", "2e", 0.0513, 0.25, 0.6574], ["O", "2e", 0.9775, 0.25, 0.1083], ["F", "2e", 0.5272, 0.25, 0.3889]], "relaxed_in": "r²SCAN", "before_relaxation": {"source": "a calculated one from the Open Quantum Materials Database", "space_group": "P2_1/m", "cell": {"a": 5.909, "b": 4.048, "c": 7.644, "beta": 109.93}, "sites": [["Eu", "2e", 0.2163, 0.25, 0.4416], ["Bi", "2e", 0.2089, 0.25, 0.93], ["O", "2e", 0.0059, 0.25, 0.6539], ["O", "2e", 0.9576, 0.25, 0.0885], ["F", "2e", 0.5623, 0.25, 0.3624]]}}, "values": {"formation_energy_eV_per_atom": -2.523, "energy_above_hull_meV_per_atom": 95, "cohesive_energy_eV_per_atom": 4.73, "band_gap_eV": 0.0, "states_at_fermi_level_per_eV_per_atom": 0.9, "unenhanced_sommerfeld_coefficient_mJ_per_K2_per_mol_of_atoms": 2.13, "density_g_per_cm3": 7.38, "volume_Å3_per_atom": 18.54, "magnetic_order": "ferromagnetic", "kind_of_order_is_decided_in_this_method": false, "net_moment_μB_per_formula_unit": 6.67, "formation_energy_with_spin_orbit_eV_per_atom": -2.462, "band_gap_with_spin_orbit_eV": 0.0, "states_at_fermi_level_with_spin_orbit_per_eV_per_atom": 0.92, "dimensions_of_bonding": 3, "is_polar": false, "nearest_neighbours_Å": {"Bi–O": 2.12, "Eu–O": 2.39, "Eu–F": 2.46}, "neighbours": {"Eu": "4 O (1 at 2.39, 2 at 2.46 and 1 at 2.50 Å) and 3 F (1 at 2.46 and 2 at 2.48 Å)", "Bi": "4 O (1 at 2.12, 2 at 2.22 and 1 at 2.45 Å) [BiO₄, all to one side, with angles of 73, 82 and 125°]", "O1": "1 Bi at 2.12 Å and 3 Eu (1 at 2.39 and 2 at 2.46 Å)", "O2": "3 Bi (2 at 2.22 and 1 at 2.45 Å) and 1 Eu at 2.50 Å", "F": "3 Eu (1 at 2.46 and 2 at 2.48 Å)"}, "shortest_distances_of_other_pairs_Å": {"Eu–Bi": 3.65, "Eu–Eu": 3.75, "Bi–Bi": 3.75}, "lowest_mixture_of_other_formulas": [{"formula": "Eu3Bi5O12", "space_group": "I-43m", "share_of_atoms": 0.583, "formation_energy_eV_per_atom": -2.016, "structure_is_by_analogy": true}, {"formula": "Eu5F12", "space_group": "I4/m", "share_of_atoms": 0.212, "formation_energy_eV_per_atom": -4.224, "structure_is_from": "our own calculations"}, {"formula": "EuOF", "space_group": "R-3m", "share_of_atoms": 0.15, "formation_energy_eV_per_atom": -3.626, "structure_is_from": "the Materials Project"}, {"formula": "Bi", "share_of_atoms": 0.054}], "energy_above_that_mixture_meV_per_atom": 95}, "notes_on_the_results": {"notes": ["DFT reaches this structure both by itself and after a learned potential has taken the relaxation's first steps. No distortion of lower symmetry was looked for, except any that an order of spins or orbitals brings, so the crystal may be unstable against one.", "The values with spin–orbit coupling rest on a further run, with no atom moved and the spins started along c. All the others leave it out. In our tests on four compounds of Pb, formation energies lay 0.12 eV per atom below measured enthalpies on average without the coupling, and 0.03 below with it. The coupling's change in the states at the Fermi level is only rough, above all near a band's edge, since its tetrahedra aren't corrected for the bands' curvature. The states vary steeply with energy near the Fermi level, so their average can be far from the density at that level itself.", "Through its 4 O and 3 F, Eu shares edges with 6 Eu and 2 Bi, and corners with 2 Bi. Through its 4 O, Bi shares edges with 2 Eu and 2 Bi, and corners with 2 Eu and 2 Bi (Bi–O–Bi 125°).", "The formation energy is relative to distorted bcc Eu (antiferromagnetic in r²SCAN), rhombohedral Bi, O₂ molecules and F₂ molecules.", "The magnetic order is undecided, since the lowest states are too close to rank with confidence."]}, "run_times": {"relaxation_and_ground_state": ["The learned potential PET-OMat, first guess at the structure, which DFT may not use (10 atoms): 55 s on 4 vCPUs (AMD EPYC).", "r²SCAN single point, 12 runs (10 atoms, spin-polarised): from 15 s (120 k-points, light settings) to 35 s (100 k-points, light settings) on 4 vCPUs, summing to 4.1 min.", "r²SCAN single point, 15 runs (spin-polarised): from 5 s (20 atoms, 50 k-points, light settings) to 48 s (20 atoms, 240 k-points) on 16 vCPUs, summing to 4.0 min.", "r²SCAN relaxation, 3 runs (10 atoms, spin-polarised): from 14 s (200 k-points, 7 steps) to 20 s (80 k-points, 2 steps) on 16 vCPUs, summing to 53 s.", "r²SCAN single point with band energies (10 atoms, 480 k-points, bands at 338 k-points, spin-polarised): 37 s on 16 vCPUs (Intel Xeon).", "r²SCAN single point with density of states (10 atoms, 120 k-points, 960-point k-mesh for the density of states, spin-polarised): 13 s on 16 vCPUs (AMD EPYC).", "r²SCAN+SOC single point with density of states (10 atoms, 120 k-points, 960-point k-mesh for the density of states): 66 s on 16 vCPUs (Intel Xeon).", "Together these used 2.2 vCPU-hours."]}}